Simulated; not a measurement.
{"formula": "GaAsO4", "space_group": "P3_121", "property": "the elastic constants, and the bulk, shear and Young's moduli", "method": {"name": "small strains, starting from the crystal as relaxed in BEEF-vdW", "program": "VASP 6.6.1", "run_in": "BEEF-vdW", "as_run": ["VASP strained the relaxed crystal, in BEEF-vdW."], "in_general": "The cell is strained slightly along each independent direction, its atoms are relaxed, and the elastic constants are read from the stresses, in the ground state's own method and magnetic order. The moduli are Hill's means for a dense polycrystal at 0 K. They say how a perfect crystal gives at first, and nothing of when it yields or breaks. Our DFT code, VASP or ABINIT gives the forces and stresses, and our own scripts fit the constants to them. Outside our DFT code they also relax the atoms, and they correct VASP's stress for its cutoff."}, "notes": ["VASP strained the relaxed crystal, in BEEF-vdW."], "values": {"bulk_modulus_in_GPa": 38, "shear_modulus_in_GPa": 25, "Young's_modulus_in_GPa": 61}, "structure": {"cell": {"a": 5.118, "c": 11.673}, "sites": [["Ga", "3a", 0.4561, 0, "1/3"], ["As", "3b", 0.4555, 0, "5/6"], ["O", "6c", 0.0865, 0.6894, 0.2817], ["O", "6c", 0.1122, 0.7112, 0.7936]], "relaxed_in": "BEEF-vdW", "starting_structure": "a measured one from the Crystallography Open Database"}, "notes_on_the_results": {"notes": ["Elastic constants in GPa (atoms relaxed under strains of about 1%, x along a and y in the plane of a and b): C₁₁ = 59.2, C₁₂ = 20.7, C₁₃ = 25.3, C₃₃ = 89.6, C₄₄ = 30.7, C₁₄ = −0.6.", "A polycrystal, by Hill's mean: bulk modulus 38.1 GPa, shear modulus 24.6 GPa, Young's modulus 60.7 GPa, Poisson's ratio 0.23."]}, "run_times": {"this_calculation": ["The learned potential PET-OMat, finite-difference Hessian to precondition DFT's relaxation, 5 runs (18 atoms): 10 to 12 s each on 4 vCPUs (Intel Xeon), summing to 55 s.", "VASP, BEEF-vdW relaxation in a fixed cell for the elastic constants, 5 runs (18 atoms, 72 k-points): from 79 s (2 steps) to 8.7 min (5 steps) on 32 vCPUs, summing to 29 min.", "Together these used 15 vCPU-hours."]}}